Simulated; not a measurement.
{"what": "Modifying a surface, as before an etch: added I, on bare Rh(111)", "coverage": "9 I atoms in the cell, which is 12.1 per nm², or 3/4 for each (1×1) cell of the unreconstructed face", "series": "The coverage changes, through 1, 3, 4, 6 and 9 in the cell.", "method": "Plane-wave PAW DFT in our DFT code, with a smooth cutoff centred on 570 eV, a shifted 4×4 mesh, a dipole correction, and Gaussian smearing of 0.2 eV, extrapolated to zero. Slabs and gases were relaxed in r²SCAN+rVV10. RPBE and rev-vdW-DF2 are single points on the r²SCAN+rVV10 structures and lattice, and of those only rev-vdW-DF2 has dispersion. The cell keeps the untreated lattice, so a modified layer can be strained. Energies have no zero-point, thermal or spin–orbit terms, and none is a barrier. Each slab's energy had a search for lower electronic states, spin-polarised ones included. Each gas is the lowest of a few shapes, in each functional's own lowest spin, which needn't be the measured ground state.", "starting_surface": "Rh₆₀, over 74.6 Å². The slab was cut from the bulk crystal, with 5 atomic layers. The lowest 2 are held at the bulk's places.", "search": "Basin hopping with short anneals, on the learned potentials PET-MAD-XS and PET-MAD-S (1.6), which have no spin, tried 9,505 structures, with the added atoms on the surface, in its bonds and beneath it. From the lowest, 400 more were tried on another learned potential. The lowest structures on like materials, at a lower coverage (repeated at other sites) and with other added elements were also tried here, first on a learned potential. The surface's own atoms could move, but none was added or lost. A structure didn't count if a molecule had come off, if two like added atoms had bonded, if one lay among the held atoms, or if it stood over 6 Å above the starting top. As that limit had refused lower structures here, a last search of 2,850 more, and then on the other potential, allowed 9 Å. DFT calculated 25 of them and relaxed 10, with PET-MAD-S choosing the optimiser's steps. The lowest in this cell needn't be the real surface's form, nor one that it can reach.", "known_errors": "This kind's check against measurements passed for structures, and missed for energies and levels. In r²SCAN+rVV10, 25 bond lengths of adatoms on metals, Si and Ge were off by a mean 1.3% (0.03 Å), and the commonest site was right in all 30 layers, though for I on Ni(100) the lowest structure was a rebuilt one, and not the measured overlayer. It overbound H, O, Cl and I on metals by a mean 12% of the bond to the free atom (0.41 eV in 14 cases, against a mark of 8%), and by 28% in the four with a halogen. On those 14, rev-vdW-DF2 erred by 12% and RPBE by 5%. They take the lowest calculated coverage, which can be below the measured one. In r²SCAN+rVV10, eight changes of a work function, ionisation energy or electron affinity were off by a mean 38% (0.51 eV, against a mark of 25%), and 11 of 12 measured signs were right. The largest error was 87% (2.6 eV), for O on diamond, where the search found a rebuilt layer that the real surface needn't have. Against nine measured enthalpies of reactions among main-group gases, the bare electronic energies were off by a mean 2% (0.16 eV) in r²SCAN+rVV10, 8% in RPBE, 5% in rev-vdW-DF2 and 2% in HSE06. Against four of tungsten's fluorides, which also lack spin–orbit coupling, r²SCAN+rVV10 overbound by a mean 7% (0.9 eV). Removal energies haven't been checked against measurements, and aren't etch rates. They can jump by several eV between coverages, with how well the hole heals. Of about 1,600 whose remaining atoms another calculation also reached, a fifth were over 10% lower with the rest in its lowest known form. RPBE's removal energies can be far below the others'. In one test each on Si, TiN and HfO₂, relaxing the slabs in RPBE at its own volume raised them by 1, 5 and 19% (up to 0.65 eV), which closed under a fifth of that difference. A second search, twice as hard and from another seed, ended over 0.05 eV a cell above or below the first in 3 of 78 plain overlayers, and in 33 of 76 rebuilt layers. Those 33 differed by a median 3% of the mean reaction energy (0.04 eV), and four by over 10%. On the same structures and one k-point, VASP differed from our DFT code by a mean 0.7% in both 173 reaction energies (0.01 eV) and 100 removal energies (0.03 eV). Lower structures can still have been missed. A rebuilt layer's shift of levels depends on the structure that its search ended in, which all the methods share. In 76 such layers a second search moved it by a mean 22% (0.24 eV) in r²SCAN+rVV10, and by up to 2 eV, with a change of sign. It moved 78 plain overlayers' shifts by a mean 4%, and seven of those by 0.05 to 0.5 eV.", "doubts": ["Some of these results are doubtful; see the notes after them."], "lowest_structure_in_r²SCAN+rVV10": "Back bonds broken in the cell: 9. Added atoms that lie beneath a neighbour: 3. Atoms other than H, N, O, S and halogens that lie over 1.2 Å from the starting places that they best match: 1 Rh (up to 3.7 Å; 1 lifted by over 1.5 Å, and at most 3.6). Of the added I, 2 pairs lie only 3.28 Å apart, against 2.67 in I₂(g). That is beyond our limit for a bond, and they may be partly bonded or only crowded.", "reaction_energies_eV (negative is downhill)": [{"reaction": "1/2 I₂(g) → I(surface)", "mean_from_the_starting_surface": {"r²SCAN+rVV10": -1.28, "RPBE": -0.5, "rev-vdW-DF2": -1.12}, "methods_on_its_sign": "they agree", "mean_from_6_to_9_in_the_cell": {"r²SCAN+rVV10": -0.57, "RPBE": -0.07, "rev-vdW-DF2": -0.48}}, {"reaction": "I(g) → I(surface)", "mean_from_the_starting_surface": {"r²SCAN+rVV10": -2.33, "RPBE": -1.5, "rev-vdW-DF2": -2.24}, "methods_on_its_sign": "they agree"}, {"reaction": "HI(g) → I(surface) + 1/2 H₂(g)", "mean_from_the_starting_surface": {"r²SCAN+rVV10": -1.23, "RPBE": -0.47, "rev-vdW-DF2": -1.11}, "methods_on_its_sign": "they agree"}], "taking_off_an_atom": {"about": "The energy to take one atom of the surface into the gas, alone or with ligands from within 5 Å. PET-MAD-S ranked up to 12 unlike atoms that have enough within that reach, mostly with only their own and the nearest others, and DFT relaxed what the easiest of those left behind. That had no further search, so each value is an upper bound on its reaction's energy in this cell. A lone atom was taken from a modified site. Bonds and moves are net changes, since a like atom can drop into the hole. Only these products were tried.", "from_this_surface": [{"leaves_as": "RhI₃(g)", "its_unpaired_electrons_in_r²SCAN+rVV10": 0, "energy_eV": {"r²SCAN+rVV10": 2.93, "RPBE": 0.94, "rev-vdW-DF2": 2.73}, "methods_on_the_sign": "they agree", "bonds_cut": {"Rh–I": 3}, "its_ligands": "It had 3 of its 3 ligands already.", "atoms_tried": 6, "largest_move_of_the_rest_Å": 0.13, "doubts": ["Some of these results are doubtful; see the notes after them."], "notes_on_the_results": {"doubts": ["It's magnetic in r²SCAN+rVV10 (5.1 μB over all atoms) but hardly or not at all in RPBE, so that may be r²SCAN's known excess of magnetism."]}}], "from_the_starting_surface": [{"leaves_as": "Rh(g)", "its_unpaired_electrons_in_r²SCAN+rVV10": 3, "energy_eV": {"r²SCAN+rVV10": 7.18, "RPBE": 6.11, "rev-vdW-DF2": 7.41}, "methods_on_the_sign": "they agree", "bonds_cut": {"Rh–Rh": 9}, "atoms_tried": 1, "largest_move_of_the_rest_Å": 0.04, "doubts": ["Some of these results are doubtful; see the notes after them."], "notes_on_the_results": {"doubts": ["It's magnetic in r²SCAN+rVV10 (10.7 μB over all atoms) but hardly or not at all in RPBE, so that may be r²SCAN's known excess of magnetism.", "In r²SCAN+rVV10 the program warned of: unconfirmed state.", "In RPBE the program warned of: unconfirmed state.", "In rev-vdW-DF2 the program warned of: unconfirmed state."]}}]}, "the_modified_layer": {"about": "All in r²SCAN+rVV10, as means over each group. For the surface's own atoms, two numbers are the values before and after the modification. Bonds are judged by distance. A back bond joins two of the starting surface's atoms, other than H and terminal groups, and counts as broken once it's 25% longer or another atom has gone into it. ICOHP (more negative for a stronger covalent bond, and not a bond energy) and the bond order ICOBI come from our DFT code's own, still provisional projection, and compare only between bonds of the same elements. Bader's charges are left out where their basins are in doubt. Löwdin's depend on the projection, and show only trends.", "added_atoms": [{"atoms": "3 I, bonded to 1 Rh", "height_over_those_Å": 1.31, "Bader_charge_e": -0.24, "Löwdin_charge_e": -0.22, "I–Rh": {"length_Å": 2.649, "ICOHP_eV": -2.36, "ICOBI": 0.55}}, {"atoms": "3 I, bonded to 3 Rh", "height_over_those_Å": 2.13, "Bader_charge_e": 0.06, "Löwdin_charge_e": 0.2, "I–Rh": {"length_Å": 2.644, "range_Å": [2.57, 2.69], "ICOHP_eV": -1.88, "ICOBI": 0.33}}, {"atoms": "2 I, bonded to 2 Rh, with at least one of those over 0.6 Å above it", "height_over_those_Å": 0.97, "Bader_charge_e": -0.06, "Löwdin_charge_e": 0.04, "I–Rh": {"length_Å": 2.694, "range_Å": [2.65, 2.74], "ICOHP_eV": -1.94, "ICOBI": 0.38}}, {"atoms": "1 I, bonded to 7 Rh, with at least one of those over 0.6 Å above it", "height_over_those_Å": 0.43, "Bader_charge_e": 0.09, "Löwdin_charge_e": 0.35, "I–Rh": {"length_Å": 2.834, "range_Å": [2.72, 3.0], "ICOHP_eV": -1.15, "ICOBI": 0.18}}], "lowest_and_highest_added_atom_over_the_starting_top_Å": [1.01, 6.02], "mean_distance_to_the_nearest_like_added_atom_Å": {"I": 3.46}, "the_surface's_atoms": [{"atoms": "5 Rh, bonded to 1 I of the added atoms", "rise_Å": -0.03, "Bader_charge_e": [-0.05, 0.01], "change_of_Löwdin_charge_e": 0.04, "size_of_the_Hirshfeld_moment_μB": [0.26, 0.01], "back_bonds_an_atom": {"before": 9.0, "kept": 9.0}, "kept_back_bonds": {"to": "Rh", "length_Å": [2.668, 2.662], "ICOHP_eV": [-1.27, -1.24], "ICOBI": [0.255, 0.233]}}, {"atoms": "6 Rh, bonded to 2 I of the added atoms", "rise_Å": 0.07, "Bader_charge_e": [-0.05, 0.01], "change_of_Löwdin_charge_e": 0.03, "size_of_the_Hirshfeld_moment_μB": [0.26, 0.01], "back_bonds_an_atom": {"before": 9.0, "kept": 8.0, "broken": 1.0}, "kept_back_bonds": {"to": "Rh", "length_Å": [2.667, 2.69], "ICOHP_eV": [-1.27, -1.2], "ICOBI": [0.254, 0.231]}}, {"atoms": "1 lifted Rh, bonded to 6 I of the added atoms", "rise_Å": 3.65, "Bader_charge_e": [-0.05, 0.25], "change_of_Löwdin_charge_e": 0.2, "size_of_the_Hirshfeld_moment_μB": [0.26, 0], "back_bonds_an_atom": {"before": 9.0, "kept": 0.0, "broken": 9.0}}], "broken_back_bonds_in_the_cell": 9, "the_cell's_net_and_summed_absolute_moments_μB": {"before": [8.81, 10.3], "after": [2.91, 4.8], "note": "3.8 of that last sum lies on the held atoms at the slab's back, and not in the modified layer."}}, "levels_eV": {"work_function_before_and_after": {"r²SCAN+rVV10": [5.24, 6.1], "RPBE": [4.99, 5.76], "rev-vdW-DF2": [5.44, 5.99]}, "its_change": {"r²SCAN+rVV10": 0.86, "RPBE": 0.78, "rev-vdW-DF2": 0.55}}, "other_structures": {"others_that_r²SCAN+rVV10_relaxed_to_within_0.01_to_0.2_eV_a_cell": 1, "some_with_other_sites_or_bonds (which needn't be the next lowest)": [{"r²SCAN+rVV10_energy_above_this_one_eV_a_cell": 0.3, "added_atoms": "3 I bonded to 1 Rh; 2 I bonded to 2 Rh, with at least one of those over 0.6 Å above it; 2 I bonded to 3 Rh; 1 I bonded to 2 Rh; 1 I bonded to 7 Rh, with at least one of those over 0.6 Å above it. Broken bonds of the surface's own: 9."}, {"r²SCAN+rVV10_energy_above_this_one_eV_a_cell": 0.67, "added_atoms": "3 I bonded to 2 Rh; 2 I bonded to 1 Rh; 2 I bonded to 4 Rh, with at least one of those over 0.6 Å above it; 1 I bonded to 3 Rh, with at least one of those over 0.6 Å above it; 1 I bonded to 8 Rh. Broken bonds of the surface's own: 16. New ones: 2."}]}, "structure": {"about": "Relaxed in r²SCAN+rVV10, in Cartesian Å, and without its 36 deepest atoms.", "cell": [[9.279, 0.0, 0.0], [-4.639, 8.036, 0.0], [0.0, 0.0, 28.0]], "added": ["I 4.86 4.98 16.72", "I 1.80 6.51 15.12", "I 0.42 0.36 15.12", "I 3.79 3.48 13.58", "I -2.59 5.16 13.58", "I 6.90 1.44 12.85", "I 0.63 3.96 12.80", "I 3.21 0.09 12.80", "I 3.94 6.56 11.71"], "others": ["Rh 4.28 5.97 14.34", "Rh 3.88 3.95 10.88", "Rh -3.04 5.31 10.88", "Rh 1.57 5.37 10.74", "Rh -3.12 8.02 10.74", "Rh -0.77 1.34 10.69", "Rh 1.54 8.03 10.69", "Rh -0.76 6.69 10.68", "Rh 1.55 2.67 10.68", "Rh 3.87 1.36 10.66", "Rh -0.79 4.02 10.66", "Rh 6.18 2.69 10.65", "Rh 5.40 4.04 8.58", "Rh 5.41 6.68 8.57", "Rh 3.11 5.35 8.57", "Rh 0.80 6.69 8.57", "Rh 0.76 1.32 8.57", "Rh 3.10 8.02 8.54", "Rh 3.08 2.68 8.54", "Rh -1.54 5.36 8.54", "Rh 7.73 2.68 8.51", "Rh 5.41 1.35 8.51", "Rh -1.55 8.02 8.51", "Rh 0.78 4.01 8.51"]}, "notes_on_the_results": {"doubts": ["It's magnetic in r²SCAN+rVV10 (4.8 μB over all atoms) but hardly or not at all in RPBE, so that may be r²SCAN's known excess of magnetism.", "Of the starting surface: It's magnetic in r²SCAN+rVV10 (10.3 μB over all atoms) but hardly or not at all in RPBE, so that may be r²SCAN's known excess of magnetism."]}, "run_times": ["r²SCAN+rVV10 relaxation of the starting surface in our DFT code, with other functionals' single points (60 atoms): 2,460 s on 16 vCPUs (AMD EPYC).", "r²SCAN+rVV10 relaxations of a gas in our DFT code, with other functionals' single points, 6 runs (1 to 4 atoms): 29 to 3,798 s each on 8 vCPUs (AMD EPYC).", "relaxations with the treatment undone, on the learned potential PET-MAD-S (1.6): 22 s on 32 vCPUs (AMD EPYC 9755).", "r²SCAN+rVV10 relaxations of the surfaces that products leave behind, in our DFT code, with other functionals' single points, 2 runs (59 to 65 atoms): 1,596 to 4,334 s each on 32 vCPUs (AMD EPYC, AMD EPYC 9755).", "basin hopping on the learned potentials PET-MAD-XS and PET-MAD-S (1.6), 3 runs (69 atoms): 1,058 to 1,258 s each on 16 vCPUs (AMD EPYC, Intel Xeon).", "random changes to structures, with no calculation, 4 runs: 6 to 9 s each on 4 vCPUs (AMD EPYC, Intel Xeon).", "relaxations with a learned potential, and not DFT, 8 runs (69 atoms): 1 to 25 s each on one shared H100.", "r²SCAN+rVV10 relaxations of a coverage's candidates in our DFT code, with other functionals' single points, 2 runs (69 atoms): 7,058 to 12,643 s each on 32 vCPUs (AMD EPYC, AMD EPYC 9755)."]}